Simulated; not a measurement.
{"material": "monolayer antimonene on graphite", "family": "contacts to monolayer semiconductors", "design": {"channel": "antimonene", "contact": "graphite", "face": null}, "system": "monolayer antimonene on graphite", "channel": "antimonene", "contact": "graphite", "contact_structure": "Bernal", "contact_face": "(0001)", "method": "One unstrained sheet on a slab of the contact, relaxed in r²SCAN+rVV10 by our DFT code, with 0.1 eV of Gaussian smearing, from a structure that the learned potential PET-MAD had chosen and relaxed. The free sheet's HSE06 band edges, with spin–orbit shifts from r²SCAN in VASP, are placed by the electrostatic potential at the sheet's innermost atoms. The values are the cells' weighted mean.", "check_against_measurements": {"summary": "Against published spectra of 18 monolayers on clean conductors (such as those of Bruix et al.), hole barriers were 0.20 eV off (root mean square, and 0.64 at worst), and the change from one channel to another 0.13 eV off, while three monolayer transistors' electron barriers (Xing et al. and Liu et al.) were 0.16 to 0.63 eV under the calculated ones. The change from one contact to another is much less sure: in those spectra it was 0.23 eV off, no better than predicting no change (0.20), and in devices, mostly of thicker flakes that were calculated as one sheet, it was 0.34 eV off against 0.42, a gain that rests on one laboratory's series, with only 5 of 14 large calculated changes measured at half their size or more. One more measured contact gave no result, as its relaxation didn't settle. A later comparison, with one spectrum each of MoSSe, WSSe, PtTe₂, phosphorene, arsenene and PbI₂ (such as that of Sakano et al.), was worse: their hole barriers were 0.38 eV off (0.73 for phosphorene), and a change of channel 0.41 eV, against 0.73 for predicting none. Beyond those, only the dichalcogenides of Mo and W, PtSe₂, InSe and GaSe were compared. The other properties, the metallic compounds and most of the other contacts weren't.", "properties": {"electron barrier": {"bar": "missed, with an error of 0.23 eV in a change of contact in spectra, against 0.20 for predicting no change, though it met the bar in devices and, over all the spectra, for a change of channel", "least_change_taken_as_resolved": "0.45 eV"}, "hole barrier": {"bar": "missed, with an error of 0.23 eV in a change of contact in spectra, against 0.20 for predicting no change, though it met the bar in devices and, over all the spectra, for a change of channel", "least_change_taken_as_resolved": "0.45 eV"}}, "failed": {"a barrier's change between two contacts, against spectra": "an error in a change of 0.23 eV, against a bar of 0.40 and 0.20 for predicting no change, though it beat that against devices"}}, "limits": "This is an ideal, clean and static contact to an undoped sheet, unlike a metal that is evaporated straight onto one. The free sheet's edges are moved rigidly, which leaves out the contact's screening of the gap and the mixing of their states. Barriers read from transistors can be far lower. Only pure Fe, Co and Ni have spin, and no charge density wave is looked for, though a contact's free top layer can relax into one. The sheet can shift one thin slab's work function by up to about 0.3 eV.", "definitions": "The electron barrier is the sheet's conduction edge less the Fermi level, and the hole barrier the Fermi level less its valence edge. The spacing is between the two facing planes of atoms. The work of separation parts the two without letting either relax.", "free_sheet": {"structure": "buckled honeycomb", "lattice_A": [4.071, 4.071], "ionisation_energy_eV": 4.9, "electron_affinity_eV": 3.431}, "values": {"electron_barrier_eV": 1.197, "hole_barrier_eV": 0.272, "work_function_of_slab_underside_eV": 4.31, "vacuum_level_change_on_adding_sheet_eV": 0.326, "rigid_work_of_separation_J_per_m2": 0.25, "spacing_between_outer_planes_A": 3.683}, "cells": [{"contact_thickness": "3 layers", "contact_strains": [0.0064, 0.0064], "area_A2": 100.45, "weight": 0.87, "values": {"electron_barrier_eV": 1.252, "hole_barrier_eV": 0.218, "work_function_of_slab_underside_eV": 4.372, "vacuum_level_change_on_adding_sheet_eV": 0.318, "rigid_work_of_separation_J_per_m2": 0.247, "spacing_between_outer_planes_A": 3.692}, "largest_force_eV_per_A": 0.023, "structure_from_learned_potential": {"cell_A": [[-2.035, 10.576, 0.0], [-8.141, -7.051, 0.0], [0.0, 0.0, 26.49]], "symbols": ["Sb", "Sb", "Sb", "Sb", "Sb", "Sb", "Sb", "Sb", "Sb", "Sb", "Sb", "Sb", "Sb", "Sb", "C", "C", "C", "C", "C", "C", "C", "C", "C", "C", "C", "C", "C", "C", "C", "C", "C", "C", "C", "C", "C", "C", "C", "C", "C", "C", "C", "C", "C", "C", "C", "C", "C", "C", "C", "C", "C", "C", "C", "C", "C", "C", "C", "C", "C", "C", "C", "C", "C", "C", "C", "C", "C", "C", "C", "C", "C", "C", "C", "C", "C", "C", "C", "C", "C", "C", "C", "C", "C", "C", "C", "C", "C", "C", "C", "C", "C", "C", "C", "C", "C", "C", "C", "C", "C", "C", "C", "C", "C", "C", "C", "C", "C", "C", "C", "C", "C", "C", "C", "C", "C", "C", "C", "C", "C", "C", "C", "C", "C", "C", "C", "C", "C", "C"], "positions_A": [[-14.986, -1.731, 17.771], [-12.962, -0.566, 19.434], [-17.024, 1.8, 17.839], [-14.982, 2.971, 19.472], [-12.946, 1.807, 17.83], [-10.91, 2.962, 19.483], [-14.975, 5.319, 17.83], [-12.946, 6.491, 19.48], [-8.886, 1.782, 17.837], [-6.842, 2.991, 19.44], [-10.917, 5.309, 17.841], [-8.854, 6.481, 19.448], [-12.93, 8.837, 17.837], [-10.91, 10.018, 19.49], [-7.599, -4.634, 14.148], [-5.242, -3.891, 14.152], [-7.064, -2.222, 14.152], [-8.884, -0.552, 14.152], [-4.707, -1.479, 14.156], [-6.527, 0.191, 14.159], [-8.348, 1.86, 14.15], [-2.349, -0.737, 14.151], [-4.171, 0.932, 14.152], [-5.992, 2.603, 14.15], [-7.814, 4.273, 14.151], [0.007, 0.004, 14.152], [-1.815, 1.675, 14.148], [-3.635, 3.346, 14.151], [-5.457, 5.014, 14.148], [-1.279, 4.086, 14.152], [-3.1, 5.758, 14.147], [-4.921, 7.426, 14.15], [-2.564, 8.169, 14.155], [-0.422, 1.365, 14.145], [-6.207, -4.942, 14.151], [-8.028, -3.274, 14.152], [-1.706, 5.447, 14.148], [-5.671, -2.531, 14.155], [-7.492, -0.86, 14.154], [-9.313, 0.808, 14.151], [-3.314, -1.788, 14.149], [-5.135, -0.12, 14.158], [-6.955, 1.551, 14.155], [-8.777, 3.221, 14.152], [-2.992, 9.529, 14.154], [-2.778, 0.623, 14.152], [-4.598, 2.294, 14.147], [-6.422, 3.962, 14.149], [-2.244, 3.036, 14.152], [-4.064, 4.706, 14.149], [-5.884, 6.375, 14.15], [-3.529, 7.118, 14.152], [-7.606, -4.638, 10.662], [-5.249, -3.896, 10.662], [-7.07, -2.226, 10.662], [-8.891, -0.557, 10.662], [-4.713, -1.484, 10.662], [-6.534, 0.186, 10.662], [-8.356, 1.855, 10.662], [-2.357, -0.742, 10.662], [-4.178, 0.928, 10.662], [-5.999, 2.598, 10.662], [-7.82, 4.267, 10.662], [0.0, 0.0, 10.662], [-1.821, 1.67, 10.662], [-3.642, 3.34, 10.662], [-5.463, 5.01, 10.662], [-1.286, 4.082, 10.662], [-3.106, 5.752, 10.662], [-4.928, 7.422, 10.662], [-2.571, 8.164, 10.662], [-0.857, 2.721, 10.662], [-6.642, -3.587, 10.662], [-8.463, -1.917, 10.662], [-2.142, 6.803, 10.662], [-6.106, -1.175, 10.662], [-7.927, 0.495, 10.662], [-9.748, 2.165, 10.662], [-3.749, -0.433, 10.662], [-5.57, 1.237, 10.662], [-7.391, 2.907, 10.662], [-7.177, -5.999, 10.662], [-1.393, 0.309, 10.662], [-3.214, 1.979, 10.662], [-5.035, 3.649, 10.662], [-6.856, 5.319, 10.662], [-2.678, 4.391, 10.662], [-4.499, 6.061, 10.662], [-4.285, -2.845, 10.662], [-3.964, 8.473, 10.662], [-7.606, -4.638, 7.0], [-5.249, -3.896, 7.0], [-7.07, -2.226, 7.0], [-8.891, -0.557, 7.0], [-4.713, -1.484, 7.0], [-6.534, 0.186, 7.0], [-8.356, 1.855, 7.0], [-2.357, -0.742, 7.0], [-4.178, 0.928, 7.0], [-5.999, 2.598, 7.0], [-7.82, 4.267, 7.0], [0.0, 0.0, 7.0], [-1.821, 1.67, 7.0], [-3.642, 3.34, 7.0], [-5.463, 5.01, 7.0], [-1.286, 4.082, 7.0], [-3.106, 5.752, 7.0], [-4.928, 7.422, 7.0], [-2.571, 8.164, 7.0], [-0.428, 1.361, 7.0], [-6.213, -4.948, 7.0], [-8.034, -3.278, 7.0], [-1.714, 5.442, 7.0], [-5.678, -2.536, 7.0], [-7.498, -0.866, 7.0], [-9.32, 0.804, 7.0], [-3.321, -1.794, 7.0], [-5.142, -0.124, 7.0], [-6.963, 1.546, 7.0], [-8.784, 3.216, 7.0], [-2.999, 9.524, 7.0], [-2.785, 0.618, 7.0], [-4.606, 2.288, 7.0], [-6.427, 3.958, 7.0], [-2.25, 3.03, 7.0], [-4.071, 4.7, 7.0], [-5.892, 6.37, 7.0], [-3.535, 7.112, 7.0]]}, "structure_after_dft": {"cell_A": [[-2.035, 10.576, 0.0], [-8.141, -7.051, 0.0], [0.0, 0.0, 26.49]], "symbols": ["Sb", "Sb", "Sb", "Sb", "Sb", "Sb", "Sb", "Sb", "Sb", "Sb", "Sb", "Sb", "Sb", "Sb", "C", "C", "C", "C", "C", "C", "C", "C", "C", "C", "C", "C", "C", "C", "C", "C", "C", "C", "C", "C", "C", "C", "C", "C", "C", "C", "C", "C", "C", "C", "C", "C", "C", "C", "C", "C", "C", "C", "C", "C", "C", "C", "C", "C", "C", "C", "C", "C", "C", "C", "C", "C", "C", "C", "C", "C", "C", "C", "C", "C", "C", "C", "C", "C", "C", "C", "C", "C", "C", "C", "C", "C", "C", "C", "C", "C", "C", "C", "C", "C", "C", "C", "C", "C", "C", "C", "C", "C", "C", "C", "C", "C", "C", "C", "C", "C", "C", "C", "C", "C", "C", "C", "C", "C", "C", "C", "C", "C", "C", "C", "C", "C", "C", "C"], "positions_A": [[-14.987, -1.732, 17.67], [-12.949, -0.561, 19.293], [-17.016, 1.794, 17.664], [-14.988, 2.964, 19.298], [-12.948, 1.794, 17.676], [-10.915, 2.971, 19.298], [-14.989, 5.314, 17.674], [-12.955, 6.493, 19.297], [-8.887, 1.798, 17.665], [-6.851, 2.967, 19.292], [-10.92, 5.321, 17.673], [-8.881, 6.498, 19.291], [-12.954, 8.836, 17.665], [-10.916, 10.018, 19.282], [-7.598, -4.634, 13.976], [-5.241, -3.892, 13.98], [-7.062, -2.222, 13.972], [-8.883, -0.552, 13.977], [-4.705, -1.48, 13.978], [-6.526, 0.19, 13.982], [-8.347, 1.86, 13.973], [-2.349, -0.738, 13.977], [-4.17, 0.932, 13.976], [-5.991, 2.602, 13.976], [-7.812, 4.272, 13.98], [0.008, 0.005, 13.978], [-1.813, 1.674, 13.976], [-3.634, 3.344, 13.978], [-5.455, 5.014, 13.98], [-1.277, 4.086, 13.982], [-3.098, 5.756, 13.973], [-4.92, 7.426, 13.976], [-2.563, 8.168, 13.982], [-0.42, 1.365, 13.974], [-6.205, -4.943, 13.98], [-8.026, -3.273, 13.978], [-1.706, 5.447, 13.976], [-5.67, -2.531, 13.976], [-7.49, -0.862, 13.976], [-9.311, 0.808, 13.976], [-3.313, -1.789, 13.974], [-5.134, -0.119, 13.983], [-6.955, 1.551, 13.978], [-8.776, 3.22, 13.976], [-2.992, 9.529, 13.983], [-2.777, 0.623, 13.977], [-4.598, 2.293, 13.974], [-6.419, 3.963, 13.98], [-2.241, 3.035, 13.983], [-4.062, 4.705, 13.976], [-5.884, 6.375, 13.98], [-3.527, 7.117, 13.978], [-7.606, -4.638, 10.624], [-5.249, -3.896, 10.624], [-7.07, -2.226, 10.624], [-8.891, -0.557, 10.624], [-4.713, -1.484, 10.624], [-6.534, 0.186, 10.624], [-8.356, 1.855, 10.624], [-2.357, -0.742, 10.624], [-4.178, 0.928, 10.624], [-5.999, 2.598, 10.624], [-7.82, 4.267, 10.624], [0.0, 0.0, 10.624], [-1.821, 1.67, 10.624], [-3.642, 3.34, 10.624], [-5.463, 5.01, 10.624], [-1.286, 4.082, 10.624], [-3.106, 5.752, 10.624], [-4.928, 7.422, 10.624], [-2.571, 8.164, 10.624], [-0.857, 2.721, 10.624], [-6.642, -3.587, 10.624], [-8.463, -1.917, 10.624], [-2.142, 6.803, 10.624], [-6.106, -1.175, 10.624], [-7.927, 0.495, 10.624], [-9.748, 2.165, 10.624], [-3.749, -0.433, 10.624], [-5.57, 1.237, 10.624], [-7.391, 2.907, 10.624], [-7.177, -5.999, 10.624], [-1.393, 0.309, 10.624], [-3.214, 1.979, 10.624], [-5.035, 3.649, 10.624], [-6.856, 5.319, 10.624], [-2.678, 4.391, 10.624], [-4.499, 6.061, 10.624], [-4.285, -2.845, 10.624], [-3.964, 8.473, 10.624], [-7.606, -4.638, 7.261], [-5.249, -3.896, 7.261], [-7.07, -2.226, 7.261], [-8.891, -0.557, 7.261], [-4.713, -1.484, 7.261], [-6.534, 0.186, 7.261], [-8.356, 1.855, 7.261], [-2.357, -0.742, 7.261], [-4.178, 0.928, 7.261], [-5.999, 2.598, 7.261], [-7.82, 4.267, 7.261], [0.0, 0.0, 7.261], [-1.821, 1.67, 7.261], [-3.642, 3.34, 7.261], [-5.463, 5.01, 7.261], [-1.286, 4.082, 7.261], [-3.106, 5.752, 7.261], [-4.928, 7.422, 7.261], [-2.571, 8.164, 7.261], [-0.428, 1.361, 7.261], [-6.213, -4.948, 7.261], [-8.034, -3.278, 7.261], [-1.714, 5.442, 7.261], [-5.678, -2.536, 7.261], [-7.498, -0.866, 7.261], [-9.32, 0.804, 7.261], [-3.321, -1.794, 7.261], [-5.142, -0.124, 7.261], [-6.963, 1.546, 7.261], [-8.784, 3.216, 7.261], [-2.999, 9.524, 7.261], [-2.785, 0.618, 7.261], [-4.606, 2.288, 7.261], [-6.427, 3.958, 7.261], [-2.25, 3.03, 7.261], [-4.071, 4.7, 7.261], [-5.892, 6.37, 7.261], [-3.535, 7.112, 7.261]]}}, {"contact_thickness": "3 layers", "contact_strains": [-0.0428, -0.0428], "area_A2": 14.35, "weight": 0.13, "values": {"electron_barrier_eV": 0.834, "hole_barrier_eV": 0.635, "work_function_of_slab_underside_eV": 3.899, "vacuum_level_change_on_adding_sheet_eV": 0.373, "rigid_work_of_separation_J_per_m2": 0.269, "spacing_between_outer_planes_A": 3.626}, "largest_force_eV_per_A": 0.006, "structure_from_learned_potential": {"cell_A": [[4.071, 0.0, 0.0], [-2.035, 3.525, 0.0], [0.0, 0.0, 26.636]], "symbols": ["Sb", "Sb", "C", "C", "C", "C", "C", "C", "C", "C", "C", "C", "C", "C", "C", "C", "C", "C", "C", "C"], "positions_A": [[-1.355, -0.002, 17.999], [0.682, 1.173, 19.636], [0.003, -0.0, 14.409], [2.038, 1.175, 14.41], [0.003, 2.35, 14.408], [1.36, 2.35, 14.41], [1.359, 0.0, 14.409], [-0.675, 1.176, 14.41], [0.0, 0.0, 10.988], [2.035, 1.175, 10.988], [0.0, 2.35, 10.988], [2.714, 0.0, 10.988], [0.678, 1.175, 10.988], [2.714, 2.35, 10.988], [0.0, 0.0, 7.0], [2.035, 1.175, 7.0], [0.0, 2.35, 7.0], [1.357, 2.35, 7.0], [1.357, 0.0, 7.0], [-0.678, 1.175, 7.0]]}, "structure_after_dft": {"cell_A": [[4.071, 0.0, 0.0], [-2.035, 3.525, 0.0], [0.0, 0.0, 26.636]], "symbols": ["Sb", "Sb", "C", "C", "C", "C", "C", "C", "C", "C", "C", "C", "C", "C", "C", "C", "C", "C", "C", "C"], "positions_A": [[-1.35, 0.008, 17.915], [0.686, 1.183, 19.539], [0.012, 0.012, 14.289], [2.047, 1.187, 14.289], [0.012, 2.362, 14.289], [1.369, 2.362, 14.289], [1.369, 0.012, 14.289], [-0.666, 1.187, 14.289], [0.0, 0.0, 10.989], [2.035, 1.175, 10.989], [0.0, 2.35, 10.989], [2.714, 0.0, 10.989], [0.678, 1.175, 10.989], [2.714, 2.35, 10.989], [0.0, 0.0, 7.673], [2.035, 1.175, 7.673], [0.0, 2.35, 7.673], [1.357, 2.35, 7.673], [1.357, 0.0, 7.673], [-0.678, 1.175, 7.673]]}}], "run_times": ["starting structure from the learned potential PET-MAD, 2 runs (20 to 128 atoms): 34 to 77 s each on 16 vCPUs (Intel Xeon).", "r²SCAN+rVV10 relaxation in our DFT code (128 atoms): 554 s on 60 vCPUs (AMD EPYC).", "r²SCAN+rVV10 single point in our DFT code (128 atoms): 104 s on 60 vCPUs (AMD EPYC).", "r²SCAN+rVV10 single points on the whole and its two parts in our DFT code (128 atoms): 95 s on 60 vCPUs (AMD EPYC).", "r²SCAN+rVV10 relaxation in our DFT code (20 atoms): 68 s on 16 vCPUs (AMD EPYC).", "r²SCAN+rVV10 single point in our DFT code (20 atoms): 39 s on 16 vCPUs (AMD EPYC).", "r²SCAN+rVV10 single points on the whole and its two parts in our DFT code (20 atoms): 32 s on 16 vCPUs (AMD EPYC)."]}